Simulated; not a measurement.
{"formula": "Rb2Li2US4", "space_group": "C2/m", "property": "Bader charges", "method": {"name": "r²SCAN+rVV10, with Bader's analysis of the density", "program": "our DFT code", "known_error": "In our tests on over 100 crystals, our DFT code's and VASP's mean charges of an element differed by 0.01 e in the median, and by about 0.3 e at most, in perchlorates, where our DFT code's match a calculation with all the electrons."}, "notes": ["Sites are numbered by element in the order of the structure's list, and are given only where an element's atoms differ by 0.05 e or more.", "A Bader charge is not an oxidation state: in a salt it's usually smaller, and in an alloy it also counts how the atoms share the space.", "Our own script averages the atoms' charges, and gives any maximum of the density on a bond between two like atoms of a non-metal or metalloid to those atoms.", "The values leave out spin–orbit coupling.", "The remaining notes are on the crystal's structure and ground state.", "A partly filled 5f shell has several states in r²SCAN, and a calculation can end in one that is up to 0.1 eV per atom above the lowest, with another gap and another ranking of the magnetic orders.", "The ground state's moments on uranium are the spins alone, without the orbital moments that spin–orbit coupling brings. The real moments on uranium, and their order, may be quite different, or they may vanish.", "r²SCAN puts the filled 5f levels of uranium too high and the empty ones too low, so the real gap may be much wider than r²SCAN's.", "With spin–orbit coupling a gap in r²SCAN+rVV10 is usually too narrow, so it needn't be nearer the real one than the gap without.", "r²SCAN+rVV10 can choose the wrong magnetic order, or give one to a crystal that really has none."], "values": {"mean_charges_e": {"Rb": 0.81, "Li": 0.87, "U": 2.11, "S": -1.37}, "charges_of_unlike_sites_e": {"S1": -1.44, "S2": -1.3}, "mean_basin_volumes_Å3": {"Rb": 27.8, "Li": 3.5, "U": 19.7, "S": 34.2}}, "structure": {"cell": {"a": 14.838, "b": 4.121, "c": 7.611, "beta": 109.72}, "sites": [["Rb", "4i", 0.1376, 0, 0.5626], ["Li", "4i", 0.3182, 0, 0.0128], ["U", "2a", 0, 0, 0], ["S", "4i", 0.1927, 0, 0.1587], ["S", "4i", 0.4823, 0, 0.2259]], "relaxed_in": "r²SCAN+rVV10", "starting_structure": "a calculated one from the Alexandria database"}, "ground_state": {"method": "r²SCAN+rVV10", "program": "our DFT code", "energy_above_hull_meV_per_atom": 0, "magnetic_order": "antiferromagnetic"}, "run_times": {"this_property": ["Our DFT code, r²SCAN+rVV10 single point with Bader charges (36 atoms, 50 k-points, spin-polarised): 9.0 min on 32 vCPUs (AMD EPYC)."]}}